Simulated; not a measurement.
{"formula": "Al2Si4O11", "space_group": "P-1", "property": "point defect", "of": {"defect": "Al on Si's site", "site": ["Si", "2i", 0.4129, 0.137, 0.2993]}, "method": {"name": "DD-RSH-CAM supercell at one k-point, with the atoms held where r²SCAN+rVV10 left them after a search in PBEsol, and corrected for its size", "program": "VASP 6.6.1, with our DFT code for the band gap and the permittivities, and pydefect 0.10.1 for the correction", "known_error": "This sort of defect wasn't checked systematically, but donors' levels deeper than 0.1 eV were 0.4 eV from measured ones on average, and anion vacancies' 0.2 eV."}, "notes": ["Only the nearest neighbours are listed, so longer bonds may be left out.", "In our tests on nine oxides of Zn, Cd or main-group metals, DD-RSH-CAM's gap was always wider than the measured one, by 0.7 eV on average. So this gap may be too wide, and levels may lie nearer one edge or both than is given.", "The remaining notes are on the crystal's structure and ground state.", "The gap in r²SCAN+rVV10 is typically 20 to 30% too narrow, by our tests."], "caution": "Some of these results are doubtful; see the notes after them.", "values": {"host_band_gap_eV": 9.13, "stable_charges": [0, -1], "further_charges_may_be_stable": true, "transition_levels": [{"charges": "0/-1", "above_valence_band_eV": 3.17, "below_conduction_band_eV": 5.96}]}, "structure": {"cell": {"a": 5.182, "b": 5.189, "c": 9.364, "alpha": 85.86, "beta": 79.27, "gamma": 61.36}, "sites": [["Al", "2i", 0.1879, 0.1873, -0.0002], ["Si", "2i", 0.2324, 0.5103, 0.7021], ["Si", "2i", 0.4129, 0.137, 0.2993], ["O", "1a", 0, 0, 0], ["O", "2i", 0.0613, 0.2812, 0.3687], ["O", "2i", 0.1163, 0.4895, 0.8749], ["O", "2i", 0.3998, 0.1813, 0.6319], ["O", "2i", 0.461, 0.6432, 0.6755], ["O", "2i", 0.449, 0.0757, 0.1259]], "relaxed_in": "r²SCAN+rVV10", "starting_structure": "a measured one from the Crystallography Open Database"}, "ground_state": {"method": "r²SCAN+rVV10", "program": "our DFT code", "energy_above_hull_meV_per_atom": 56, "magnetic_order": "none"}, "notes_on_the_results": {"notes": ["Charges from +1 to −1 were calculated, in a supercell of 68 atoms whose images lie 10.4 Å apart. There, at one mean-value k-point, away from Γ, VASP relaxed eight defect structures with PBEsol, and then, with r²SCAN+rVV10, the best at each charge that the defect held. A relaxation stops, often at its first step in the second functional, once it is predicted to gain under 4 meV more in the first or 8 meV in the second, and that gain is counted. One that runs out of steps may have up to 50 meV left. The size correction (after Kumagai and Oba) uses a static permittivity of 4.1 to 5.8 by axis. Of two sites it is on the one that is lowest at a charge of −1, by 0.06 eV in PBEsol. Its other charges were started only there, and on another site its levels may differ.", "VASP then ran DD-RSH-CAM on three of the defect's structures and on the perfect cell, with the atoms held. Those are the states that were stable in r²SCAN or might become so, and the hybrid hasn't tested any other charge. The valence-band top is the perfect cell's highest level, moved by r²SCAN's step from its k-point to the true top, and the gap of 9.1 eV is DD-RSH-CAM's by our DFT code. DD-RSH-CAM's share of exact exchange falls from 100% at short range to 42% at long range, which is the inverse of the crystal's electronic permittivity, and is half way between at 0.3 Å.", "As the Fermi level rises through the gap, the defect's charge goes from 0 to −1. (0/−1) lies 3.17 eV above the valence-band top and 5.96 eV below the conduction-band bottom. No positive state was found to be stable in the gap (but no starting structure put a second hole into the first one's distortion).", "Counting from the valence-band top, the study from r²SCAN+rVV10's energies, in HSE06's gap of 6.1 eV, has (0/−1) at 2.08 eV. That puts (0/−1) 4.03 eV below HSE06's conduction-band bottom. That study's energy at a charge of 0 isn't plain r²SCAN's, whose self-interaction tends to spread a carrier. The trapped hole's energy is taken from its orbital, as calculated in the same structure without that carrier.", "At a charge of −1, it has 4 O at 1.72 to 1.77 Å, where Si had 4 O at 1.61 to 1.64 Å. At a charge of 0, with one unpaired electron and 87% of the atoms' spin on one O, it has 4 O at 1.72 to 1.80 Å, where Si had 4 O at 1.61 to 1.64 Å.", "At a charge of 0, DD-RSH-CAM leaves a force of 1.1 eV/Å, net of any in the perfect cell, on an atom, so that state might gain up to some tenths of an eV by relaxing. With self-interaction taken out, the study in r²SCAN traps a hole 2.08 eV from the valence-band top, at a charge of 0. Methods can differ by half an eV or more on such a carrier, even on one structure."]}, "run_times": {"this_property": ["Our DFT code, r²SCAN DFPT permittivity and Born charges with their ground state (17 atoms, 60 k-points, further k-points of its own for the field's response): 35 s on 16 vCPUs (Intel Xeon).", "Our DFT code, RPA@r²SCAN dielectric matrix at one q-point with its ground state (17 atoms, 4 k-points, 905 empty bands, 150 eV screening cutoff): 14 s on 16 vCPUs (AMD EPYC).", "Our DFT code, DD-RSH-CAM single point (17 atoms, 30 k-points): 57 s on 16 vCPUs (Intel Xeon).", "Our DFT code, DD-RSH-CAM's screened stand-in single point with band energies (17 atoms, 30 k-points, bands at 1 k-point): 67 s on 16 vCPUs (AMD EPYC).", "Our DFT code, r²SCAN single point (17 atoms, 60 k-points): 8 s on 4 vCPUs (AMD EPYC).", "Our DFT code, r²SCAN single point (17 atoms, 196 k-points): 7 s on 16 vCPUs (AMD EPYC).", "Our DFT code, r²SCAN single point with band energies, 2 runs (17 atoms): 7 s (60 k-points, bands at 132 k-points) and 7 s (108 k-points, bands at 4 k-points) on 16 vCPUs (AMD EPYC).", "Our DFT code, r²SCAN single point with band energies (17 atoms, 60 k-points, bands at 7 k-points): 7 s on 4 vCPUs (AMD EPYC).", "Our DFT code, HSE06 single point with band energies (17 atoms, 30 k-points, bands at 1 k-point): 54 s on 16 vCPUs (AMD EPYC).", "Our DFT code, r²SCAN DFPT Γ-point phonons, permittivity and Born charges with their ground state (17 atoms, 60 k-points, further k-points of its own for the field's response): 27 s on 16 vCPUs (AMD EPYC).", "pydefect, finite-size charge corrections, 16 runs: 2 to 4 s each on 4 vCPUs, summing to 40 s.", "Its runs, timed or not, include those on the perfect crystal, and the semilocal search for the defect's structures."]}}